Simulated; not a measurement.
{"formula": "NbVO4", "space_group": "P2_1/c", "property": "lattice thermal conductivity", "of": {"temperature_K": 300}, "method": {"name": "the phonons' Boltzmann equation with three-phonon, four-phonon and isotope scattering but none by spins, and wave-like tunnelling between branches, on forces from r²SCAN+U", "program": "The DFT code, phono3py 4.13 and FourPhonon 1.3, with our own scripts for the force constants", "known_error": "Our test against measurement left out runs that failed such a check."}, "notes": ["The crystal is taken as perfectly ordered, and any mixing of its elements on one kind of site, as in a solid solution, would usually lower the conductivity, and greatly if their masses differ widely.", "Wavevectors q are in the reciprocal axes of the conventional cell.", "The remaining notes are on the crystal's structure and ground state.", "In our tests on oxides, the gap in r²SCAN with a U missed measured ones by 0.5 eV on average, and was about as often too wide as too narrow.", "r²SCAN+U can choose the wrong magnetic order, or give one to a crystal that really has none.", "With a U, an order of the d orbitals can distort a crystal far more than it really does."], "caution": "Some of these results are doubtful; see the notes after them.", "values": {"conductivity_W_per_m_K": null}, "structure": {"cell": {"a": 4.9, "b": 4.533, "c": 11.703, "beta": 90.09}, "sites": [["Nb", "4e", 0.2459, 0.0044, 0.3275], ["V", "4e", 0.2524, 0.0005, 0.0654], ["O", "4e", 0.0723, 0.7428, 0.691], ["O", "4e", 0.0869, 0.735, 0.4375], ["O", "4e", 0.4183, 0.2476, 0.4377], ["O", "4e", 0.4249, 0.2166, 0.192]], "relaxed_in": "r²SCAN+U (U = 1 eV on V)", "starting_structure": "a calculated one from the Materials Project"}, "ground_state": {"method": "r²SCAN+U", "program": "dft", "energy_above_hull_meV_per_atom": 19, "magnetic_order": "antiferromagnetic"}, "notes_on_the_results": {"notes": ["The conductivity isn't settled, since the fitted force constants miss the cubic forces by 26.6%, where the limit is 25%. That is a failure of the fit, which in a magnet or a metal can come of the electrons changing their state as the atoms move.", "The solution itself came to 6.40 W/(m K), as a mean over directions. That and the figures below may be far off, and count as no values. The force constants were fitted to the forces in 36 randomly displaced supercells, with Born charges found by perturbation theory with PBEsol+U, on the crystal as relaxed in that, with a U of 2.4 eV on V.", "By direction, the solution came to 6.68 W/(m K) along a, 6.33 along b and 6.18 along c.", "The forces are those of the antiferromagnetic state that was calculated, at 0 K. Its spins or orbitals then have less symmetry than the crystal, so the fit averages the force constants over their domains, and misses the harmonic forces by 1.3%. Heat that the spins carry is left out, and so is their scattering of phonons. That scattering would lower the lattice's part, above all where the spins are disordered. In our test at 300 K, MnF₂, MnO and MnTe, and NiO and Fe₂O₃ with a U, came out at 0.7 to 1.4 times their measured conductivities, but Cr₂O₃ at 3.4 times.", "The heat capacity is 2.90 MJ/(m³ K). In displacements as large as classical thermal motion's, the cubic forces are 16% of the harmonic ones. The strongest bonds set that figure, which says little of a loosely held atom. Over all the modes, most of which carry little heat, the phonons' widths are on average 2.2% of their frequencies. Four-phonon collisions make 7% of the scattering of those that carry the heat.", "Half of the heat is carried by phonons below 82 cm⁻¹, and nine tenths below 225, in a spectrum that reaches 805. Half is carried by free paths of over 31 nm, in modes that hold 0.64% of the heat capacity. Half is carried by phonons that are faster than 3.8 km/s, and half by those that live longer than 6.5 ps. These medians follow whichever modes still carry the heat, so more scattering can raise them.", "By frequency, in steps of 50 cm⁻¹ from zero, the shares of the heat are 22, 41, 16, 9, 5, 2 and 2%, with 4% above 350. By branch, counted from the lowest at each wavevector, the first 6 carry 27, 17, 18, 5, 8 and 2%, and the other 66 together 23%.", "These are the 8 modes with the largest shares of the heat on this mesh of 243 wavevectors, each with its number of equivalent wavevectors, its frequency, speed and lifetime, and their joint share: branch 3 at q = (0, 1/9, 0), ×2, 62 cm⁻¹, 7.5 km/s, 19 ps, 4.3%; branch 3 at q = (0, 0, 1/3), ×2, 76 cm⁻¹, 7.7 km/s, 14 ps, 4.2%; branch 1 at q = (1/9, 0, 0), ×2, 33 cm⁻¹, 4.2 km/s, 63 ps, 4.1%; branch 1 at q = (1/9, 1/9, 0), ×4, 39 cm⁻¹, 3.2 km/s, 46 ps, 3.3%; branch 1 at q = (0, 1/9, 1/3), ×4, 46 cm⁻¹, 3.5 km/s, 29 ps, 2.8%; branch 3 at q = (1/9, 0, 0), ×2, 59 cm⁻¹, 7.7 km/s, 13 ps, 2.8%; branch 1 at q = (0, 0, 1/3), ×2, 41 cm⁻¹, 4.0 km/s, 31 ps, 2.6%; branch 2 at q = (1/9, 1/9, 0), ×4, 48 cm⁻¹, 4.1 km/s, 19 ps, 2.2%. The modes nearest Γ also stand for the longer waves that the mesh misses, so their shares, and those of the lowest frequencies, depend on the mesh.", "It would be 6% higher without four-phonon scattering, the same with one isotope of each element, and the same by relaxation times. Tunnelling between modes gives 12% of it, or 0.76 W/(m K), which is left out of the shares of the heat above. Our own correction for the longest sound waves, which phono3py's mesh samples poorly, gives 16% of the conductivity. In grains of 100 nm, whose walls scatter every phonon, it is 4.64 W/(m K), or 72% as much. That includes 0.77 W/(m K) of tunnelling, which was calculated again with the walls' scattering added to the modes' widths. Of the heat in those grains, tunnelling aside, half is carried below 100 cm⁻¹ and nine tenths below 271, and the lowest three branches carry 51%. With tunnelling, the conductivity within such a grain is 4.86 W/(m K) along a, 4.64 along b and 4.41 along c. Tunnelling isn't calculated again for the mean values without four-phonon scattering and with one isotope of each element, but is held at 0.76 W/(m K).", "By the fitted force constants, the lowest optical mode at Γ is 94 cm⁻¹, moving the atoms mostly along a, with 84% of its kinetic energy on Nb; and the lowest mode of the waves that double the cell, at q = (0, 0, 1/2), is 56 cm⁻¹, with 60% of its kinetic energy on Nb, 21% on V and 19% on O. A mode can be low because its atoms are heavy, so these shares needn't show which atom is held most loosely.", "A separate calculation of its harmonic spectrum, by frozen waves, found no imaginary mode at its own wavevectors.", "The remaining notes are on the crystal's structure and ground state.", "The crystal's relaxation began in space group Pbcn with 24 atoms in the primitive cell, and didn't keep that symmetry.", "The crystal lies 19 meV per atom above another structure of this formula, one from OQMD in space group C2/m.", "Against the structure on which the magnetic orders were first compared, the lowest one's relaxation shifts atoms by up to 0.06 Å."]}, "run_times": {"this_property": ["Drawing of randomly displaced supercells: 4 s on 4 vCPUs (AMD EPYC).", "r²SCAN+U single point, 40 runs (spin-polarised): from 2.9 min (192 atoms, 4 k-points) to 14 min (240 atoms, 2×2×2 k-mesh) on 16 vCPUs (AMD EPYC), summing to 3.7 h.", "PBEsol+U single point, 3 runs (48 atoms, spin-polarised): from 12 s (18 k-points) to 42 s (96 k-points) on 16 vCPUs (AMD EPYC), summing to 69 s.", "PBEsol+U search for the lowest filling of the orbitals (48 atoms, 9 k-points, spin-polarised, light settings): 2.4 min on 16 vCPUs (AMD EPYC).", "PBEsol+U relaxation (48 atoms, 18 k-points, spin-polarised, 8 steps): 39 s on 16 vCPUs (AMD EPYC).", "PBEsol+U single point with band energies, 3 runs (48 atoms, 96 k-points, spin-polarised): from 45 s (bands at 25 k-points) to 85 s (bands at 54 k-points) on 16 vCPUs (AMD EPYC), summing to 3.0 min.", "PBEsol+U DFPT permittivity and Born charges with their ground state (48 atoms, 48 k-points, 96-point k-mesh for the field's response in a reduced basis, spin-polarised): 22 min on 32 vCPUs (AMD EPYC).", "phono3py and FourPhonon, phonon Boltzmann transport with three-phonon scattering and randomly sampled four-phonon processes, after a fit of force constants to given forces (24 atoms, 243 three-phonon q-points): 8.8 min on 16 vCPUs (AMD EPYC).", "Together these used 75 vCPU-hours."]}}